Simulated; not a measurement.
{"formula": "TlGaPaCl6", "space_group": "P-31c", "property": "relaxed structure and formation energy", "method": {"name": "r²SCAN+rVV10", "program": "dft", "known_error": "On compounds of Pa to Cm in our tests, with or without rVV10, it missed over 50 measured formation enthalpies by 0.07 to 0.08 eV per atom and 147 volumes by 2.2% on average. Its competing phases and elements may have used any of our builds. Put on one zero, their energies agreed within 0.13 meV per atom in nine of ten, but about one magnetic run in fifty ended in another state."}, "notes": ["A learned potential took the relaxation's first steps, and DFT finished it. No distortion of lower symmetry was looked for, except any that an order of spins or orbitals brings, so the crystal may be unstable against one.", "The values with spin–orbit coupling rest on a further run, with no atom moved and the spins started along c. All the others leave it out. With Pa to Cm we haven't tested the coupling's effect on the formation energy against measurement, and it can differ much between functionals and between programs.", "The hull is built from a list of measured and predicted phases of these elements, in the same method. Most of those were relaxed by a learned potential and then loosely by DFT, which in a few left the potential's cell as it was.", "In our tests the cohesive energies of Th to Cm missed by up to 1 eV per atom.", "Without spin–orbit coupling, which lowers free atoms of Tl, Pb, Bi and Po, the cohesive energy is too high.", "Our list of phases has no other structure of this formula, so none was compared.", "Few compounds of Pa have been made, so a missing competing phase is likelier than usual.", "A partly filled 5f shell has several states in r²SCAN, and a calculation can end in one that is up to 0.1 eV per atom above the lowest, with another gap and another ranking of the magnetic orders.", "The moments on protactinium are the spins alone, without the orbital moment, which opposes the spin and is usually as large or larger. The real moments on protactinium, and their order, may be quite different, or they may vanish.", "Protactinium has no stable isotope, so this crystal is radioactive.", "With spin–orbit coupling a gap in r²SCAN+rVV10 is usually too narrow, so it needn't be nearer the real one than the gap without.", "r²SCAN+rVV10 can choose the wrong magnetic order, or give one to a crystal that really has none."], "caution": "Some of these results are doubtful; see the notes after them.", "structure": {"cell": {"a": 7.475, "c": 12.251}, "sites": [["Tl", "2b", 0, 0, 0], ["Ga", "2c", "1/3", "2/3", 0.25], ["Pa", "2d", "2/3", "1/3", 0.25], ["Cl", "12i", 0.0317, 0.3815, 0.6285]], "relaxed_in": "r²SCAN+rVV10", "before_relaxation": {"source": "a calculated one from the Alexandria database", "space_group": "P-31c", "cell": {"a": 7.54, "c": 13.182}, "sites": [["Tl", "2b", 0, 0, 0], ["Ga", "2c", "1/3", "2/3", 0.25], ["Pa", "2d", "2/3", "1/3", 0.25], ["Cl", "12i", 0.0357, 0.3821, 0.636]]}}, "values": {"formation_energy_eV_per_atom": -1.7, "energy_above_hull_meV_per_atom": 78, "cohesive_energy_eV_per_atom": 3.94, "band_gap_eV": 1.3, "gap_is_direct": true, "least_direct_gap_eV": 1.3, "density_g_per_cm3": 4.02, "volume_Å3_per_atom": 32.93, "magnetic_order": "ferromagnetic", "kind_of_order_is_decided_in_this_method": false, "net_moment_μB_per_formula_unit": 1.0, "formation_energy_with_spin_orbit_eV_per_atom": -1.677, "band_gap_with_spin_orbit_eV": 1.01, "dimensions_of_bonding": 3, "is_polar": false, "nearest_neighbours_Å": {"Pa–Cl": 2.65, "Ga–Cl": 2.97, "Tl–Cl": 3.16}, "neighbours": {"Tl": "6 Cl at 3.16 Å [TlCl₆ octahedron, angles 83 to 97°]", "Ga": "6 Cl at 2.97 Å [GaCl₆ octahedron, angles 74 to 97°]", "Pa": "6 Cl at 2.65 Å [PaCl₆ octahedron, angles 85 to 92°]", "Cl": "1 Pa at 2.65 Å, 1 Ga at 2.97 Å and 1 Tl at 3.16 Å"}, "lowest_mixture_of_other_formulas": [{"formula": "PaCl4", "space_group": "I4_1/a", "share_of_atoms": 0.37, "formation_energy_eV_per_atom": -2.297, "structure_is_by_analogy": true}, {"formula": "Tl2PaCl6", "space_group": "P2_1/c", "share_of_atoms": 0.333, "formation_energy_eV_per_atom": -1.845, "structure_is_from": "Alexandria"}, {"formula": "TlGaCl4", "space_group": "Pnma", "share_of_atoms": 0.222, "formation_energy_eV_per_atom": -1.405, "structure_is_from": "the Materials Project"}, {"formula": "Ga", "share_of_atoms": 0.074}], "energy_above_that_mixture_meV_per_atom": 78}, "notes_on_the_results": {"notes": ["Through its 6 Cl, Tl shares corners with 6 Ga and 6 Pa. Through its 6 Cl, Ga shares edges with 3 Pa, and corners with 6 Tl. Through its 6 Cl, Pa shares edges with 3 Ga, and corners with 6 Tl.", "The formation energy is relative to hcp Tl, α-Ga, tetragonal Pa and Cl₂ molecules.", "The PaCl₄ in the mixture lies 2 meV per atom below a measured form, which is in space group I4_1/amd (COD 4031206).", "The magnetic order is undecided, since the lowest states are too close to rank with confidence. The spins lie 7.5 Å or more apart and hardly couple, so they would be paramagnetic at all but the lowest temperatures.", "The band gap is direct, at M. Both edges of the gap belong to the majority spin. The valence bands are as high at Γ, to within 0.01 eV. r²SCAN puts the filled 5f levels of protactinium too high and the empty ones too low, so the real gap may be much wider than r²SCAN's, as it was by 1.5 to 2 eV in our tests of three dioxides."]}, "run_times": {"relaxation_and_ground_state": ["The learned potential PET-MAD, first guess at the structure, which DFT may not use (18 atoms): 16 s on 4 vCPUs (Intel Xeon).", "r²SCAN+rVV10 single point, 4 runs (18 atoms, 18 k-points): from 16 s (light settings) to 67 s (spin-polarised) on 4 vCPUs (Intel Xeon), summing to 3.2 min.", "r²SCAN+rVV10 single point, 11 runs (spin-polarised, light settings): from 7 s (36 atoms, 9 k-points) to 45 s (36 atoms, 24 k-points) on 16 vCPUs (Intel Xeon), summing to 3.9 min.", "r²SCAN+rVV10 relaxation, 6 runs (spin-polarised): from 13 s (18 atoms, 18 k-points, 2 steps) to 33 s (18 atoms, 18 k-points, 7 steps) on 16 vCPUs (Intel Xeon), summing to 2.4 min.", "r²SCAN+rVV10 single point with band energies, 3 runs (18 atoms, spin-polarised): from 17 s (12 k-points, bands at 9 k-points) to 31 s (75 k-points, bands at 9 k-points) on 16 vCPUs (Intel Xeon), summing to 75 s.", "r²SCAN+rVV10+SOC single point with band energies, 2 runs (18 atoms, 12 k-points): 19 s (bands at 9 k-points) and 48 s (with a search for the band edges over many further k-points) on 16 vCPUs.", "Together these used 2.5 vCPU-hours."]}}